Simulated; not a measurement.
{"formula": "TaRh2Pt4", "space_group": "C2/m", "property": "orbital make-up of the electronic states", "method": {"name": "r²SCAN, with Löwdin's projections of the states", "program": "our DFT code", "known_error": "In our tests on 61 crystals, our DFT code and VASP agreed within 0.05 eV on a centre and 1 point on a share nine times in ten, but another choice of orbitals often changes a share by 10 to 60% of itself, and typically moves a centre by 0.1 eV, or by 0.3 for an early metal's d and 0.7 for a metal's p."}, "notes": ["Our DFT code projects the states on free atoms' orbitals, made orthogonal by Löwdin's method, and our own script averages over energy, so counts and shares are approximate.", "A shell's centre is the mean energy of the middle 80% of its filled states, over all its element's atoms, and its marks are the means around their 10% and 90% points. Its count includes its share of the bonds, so a formally empty shell has one too.", "Energies are from the Fermi level, and states are counted down to −12 eV, or −17 for Ta 5d. A shell may have gaps between its marks, so its centre is a mean and needn't be a level. Weight in a distant band can pull a mark far out, and the centre too.", "Densities of states are of both spins, and are converged to about 5%, except beside narrow peaks and in dips. Those at the Fermi level are averaged over about 0.1 eV, so beside a steep edge they take in its tail.", "The rest of the states lies in shells that aren't named, such as most elements' outer s, or in no orbital, as between the atoms. Most metals' empty p shells aren't projected on, so their neighbours' counts and shares take in part of that weight.", "These states are calculated without spin–orbit coupling, which would split Pt 5d and Ta 5d."], "structure": {"cell": {"a": 8.732, "b": 3.912, "c": 6.246, "beta": 98.78}, "sites": [["Ta", "2a", 0, 0, 0], ["Rh", "4i", 0.2879, 0, 0.8675], ["Pt", "4i", 0.147, 0, 0.4197], ["Pt", "4i", 0.4328, 0, 0.2829]], "relaxed_in": "r²SCAN", "starting_structure": "a calculated one from the Alexandria database"}, "values": {"filled_shells": {"Ta 5d": {"electrons_per_atom": 3.7, "centre_eV": -3.54, "lower_mark_eV": -6.1, "upper_mark_eV": -0.9}, "Rh 4d": {"electrons_per_atom": 8.2, "centre_eV": -2.8, "lower_mark_eV": -5.5, "upper_mark_eV": -0.6}, "Pt 5d": {"electrons_per_atom": 8.9, "centre_eV": -3.69, "lower_mark_eV": -6.1, "upper_mark_eV": -1.0}}, "states_at_the_fermi_level_per_eV_per_atom": 0.9, "mean_states_per_eV_per_atom_in_ranges_from_the_fermi_level": {"−1.5 to 0 eV": 1.06, "−0.3 to 0 eV": 0.95, "0 to 0.3 eV": 0.75, "0 to 1.5 eV": 0.6}, "shares_at_the_fermi_level_percent": {"Pt 5d": 51, "Rh 4d": 34, "Ta 5d": 7, "the rest": 8}, "states_at_the_fermi_level_per_eV_per_atom_of_its_element": {"Ta 5d": 0.42, "Rh 4d": 1.07, "Pt 5d": 0.81}}, "ground_state": {"method": "r²SCAN", "program": "our DFT code", "energy_above_hull_meV_per_atom": 58, "magnetic_order": "none"}, "notes_on_the_results": {"notes": ["Within 1.5 eV of the Fermi level the density of states, per eV and atom and averaged over about 0.1 eV, is highest (1.22) at the lower end of that range. Within 1.5 eV of the Fermi level it is lowest (0.27) at +1.45 eV."]}, "run_times": {"this_property": ["Our DFT code, r²SCAN single point with density of states (7 atoms, 600 k-points, 3,564-point k-mesh for the density of states): 34 s on 16 vCPUs (AMD EPYC)."]}}